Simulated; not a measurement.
{"formula": "BaSn2Te3", "space_group": "P-3m1", "property": "effective masses", "method": {"name": "r²SCAN+rVV10 without spin–orbit coupling or phonons, as the bare bands' conductivity masses, averaged over each edge's carriers at 300 K", "program": "The DFT code and BoltzTraP2 26.3.1", "known_error": "In our tests against HSE06 with spin–orbit coupling, r²SCAN's mean masses were 8% off for the electrons of 12 semiconductors and 13% off for the holes of nine, which were mostly too light."}, "notes": ["A carrier's mass is the harmonic mean over directions.", "The distance to the next band is the least at one k-point, among the states within 0.1 eV of the edge.", "Spin–orbit coupling on its heavy atoms can change the masses markedly.", "The remaining notes are on the crystal's structure and ground state.", "Without spin–orbit coupling, a narrow gap in r²SCAN+rVV10 of a compound of Sb, Te, Hg or Tl can be too wide as well as too narrow.", "With spin–orbit coupling a gap in r²SCAN+rVV10 is usually too narrow, so it needn't be nearer the real one than the gap without."], "structure": {"cell": {"a": 4.63, "c": 11.501}, "sites": [["Ba", "1a", 0, 0, 0], ["Sn", "2d", "1/3", "2/3", 0.3456], ["Te", "1b", 0, 0, 0.5], ["Te", "2d", "1/3", "2/3", 0.8107]], "relaxed_in": "r²SCAN+rVV10", "starting_structure": "a calculated one from the Open Quantum Materials Database"}, "values": {"electron_mass_mₑ": 0.27, "electron_masses_by_direction_mₑ": {"in the ab plane": 0.2, "along c": 1.1}, "electron_density_of_states_mass_mₑ": 0.3, "effective_density_of_conduction_states_at_300_K_per_cm3": 4.2e+18, "conduction_bottom_at": "Γ", "distance_to_the_next_conduction_band_eV": 0.26, "hole_mass_mₑ": 0.26, "hole_masses_by_direction_mₑ": {"in the ab plane": 0.19, "along c": 0.8}, "hole_density_of_states_mass_mₑ": 0.27, "effective_density_of_valence_states_at_300_K_per_cm3": 3.5e+18, "valence_top_at": "Γ", "distance_to_the_next_valence_band_eV": 0.98}, "ground_state": {"method": "r²SCAN+rVV10", "program": "dft", "energy_above_hull_meV_per_atom": 62, "magnetic_order": "none"}, "run_times": {"this_property": ["r²SCAN+rVV10 single point with band energies (6 atoms, 144 k-points, bands at 31 k-points): 12 s on 4 vCPUs (AMD EPYC).", "r²SCAN+rVV10 single point with band energies, 5 runs (6 atoms, 144 k-points): from 9 s (bands at 320 k-points) to 14 s (bands at 257 k-points) on 16 vCPUs (AMD EPYC), summing to 58 s.", "BoltzTraP2, band interpolation and Boltzmann transport (6 atoms, 4 bands, 694 irreducible k-points): 19 s on 4 vCPUs (AMD EPYC).", "Together these used 18 vCPU-minutes."]}}